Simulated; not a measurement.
{"material": "amorphous SiO₂/largely crystalline HfO₂ with an oxide layer of 75% V and 25% Tc", "family": "dipole layers between amorphous silica and largely crystalline hafnia", "design": {"dopant": "Tc", "codopant": "V", "share": 75}, "added_cations_1e14_per_cm2": {"Tc": 1.81, "V": 5.44}, "method": "Learned potentials made this structure. NEP89 quenched the two films, and PET-MAD relaxed them, and then, with every mass set to 25 u, melted the middle of the stack at 5000 K, held it at 3200 K for 4.5 ps, cooled it to 1400 K in 9 ps and then to 100 K, and relaxed it. r²SCAN at 500 eV (PAW, Γ point, dipole correction) then relaxed it for up to 12 steps, towards 0.12 eV/Å. Atoms tagged 0 stayed where the potentials put them, and those tagged 2 moved as one body. The undoped stacks' and crystalline oxides' values were calculated beforehand in the DFT code, with the same PAW files. A threshold shift is the vacuum step of a blank, which is the same stack with a layer of HfO₂, less this stack's. In trials with Tc alone, no chain of bonds joined the silica to the hafnia in 8 of 11 cells. The shift of such a cell is that of two separate faces with the oxide between them, and not of a bonded gate stack.", "check_against_measurements": "This method missed its check: for six elements, differences between mean shifts were 0.32 V off, where 0.25 was allowed and predicting no change gives 0.44. That supports a large change's direction, and not its size. The other quantities are unchecked. No measured shift was compared for Tc. No measured shift was compared for V.", "limits": "There is no silicon channel, gate metal or fixed charge, and the layer was put at the interface by hand. The potentials have no explicit long-range electrostatics. PET-MAD's energies favour large dipoles more than r²SCAN's do, so it probably exaggerates differences between layers. The slab's free faces can set its gap. The melt's height is fixed by an assumed volume for each oxide, which the added thickness mostly repeats.", "note": "This is one small glass. Its step scatters from glass to glass by 0.6 to 1.2 V, depending on the layer, so only the mean of many is a prediction. A state's shares are as the DFT code divides it among the atoms, and another division would give other shares.", "zero_of_the_shifts": "The blank only adds HfO₂ to HfO₂, which should shift nothing, yet its vacuum step lies 0.26 ± 0.05 V from that of the stack with no layer, for an unknown cause. So the zero of these shifts is unsure by about that much, and those from the blank were mostly more negative than the measured ones. This layer's mean shift is negative from the blank and positive from the stack with no layer, so the calculation doesn't show which way it moves a threshold.", "left_out_of_the_mean_because": "the gap was under 0.2 eV", "r2SCAN": {"vacuum_step_hafnia_less_silica_eV": -3.771, "slab_gap_eV": 0.024, "highest_filled_state_shares": {"Si": 0.05, "O": 0.95, "Hf": 0.0, "V": 0.0, "Tc": 0.0}, "lowest_empty_state_shares": {"Si": 0.0, "O": 0.46, "Hf": 0.03, "V": 0.06, "Tc": 0.46}, "threshold_shift_V": 1.796, "largest_force_left_eV_per_angstrom": 0.058, "dopants": {"Tc": {"effective_coordination_number": 3.93, "oxygen_bond_angstrom": 1.747, "share_of_its_oxygens_on_Si": 0.11, "share_of_its_oxygens_on_Hf": 0.44}, "V": {"effective_coordination_number": 3.79, "oxygen_bond_angstrom": 1.72, "share_of_its_oxygens_on_Si": 0.36, "share_of_its_oxygens_on_Hf": 0.52}}, "Si_O_Si_bridges": 42, "oxygens_on_one_Si": 13, "O_O_bonds": 0}, "structure_from_the_learned_potentials": {"cell_angstrom": [10.5, 10.5, 31.0], "elements": "Si Si O O O Si O Si Si O O Si O O Si O O O O O O Si O O Si Si Si Si O O O Si O O O O Si O Si O O O O O Si O O O Si O O Si O Si O O Si O O O Si O Si O O O O O Si O Si O O O O Hf O Hf O Hf O O Hf O Hf Hf O O Hf O O O Hf O Hf O Hf O O O Hf O Hf O Hf Hf O Hf O O O O O O O O O O O O Hf O O O O Hf Hf O O Hf O O O Hf Hf Hf O Hf O O Hf O O O O O O V V O O V V O O O O O O O O O O O O Tc O O V O O Tc O V", "tags": "011011000100011110110110101111011001110111111100100100111010000011000100212111112222122221121212211111221112212111212121221212121222212221112211111111111111111111111111111111", "positions_angstrom": [[5.265, 9.789, 6.38], [7.467, 5.827, 9.398], [0.501, 2.424, 20.166], [4.364, 3.748, 6.785], [8.496, 5.237, 10.522], [7.228, 7.036, 17.558], [2.082, 4.79, 7.435], [4.171, 7.804, 8.393], [0.012, 1.104, 7.107], [5.257, 8.794, 11.651], [4.382, 6.175, 8.113], [0.307, 8.926, 6.115], [2.952, 1.602, 7.59], [10.405, 8.758, 12.187], [8.039, 0.518, 13.082], [6.626, 1.269, 13.139], [3.695, 3.632, 16.864], [5.263, 8.869, 7.757], [7.131, 8.457, 16.718], [8.344, 10.252, 11.68], [6.665, 4.502, 8.906], [6.157, 7.449, 11.568], [1.786, 2.928, 9.34], [0.81, 10.486, 6.219], [8.915, 8.729, 11.479], [8.231, 9.89, 6.352], [1.162, 9.763, 12.467], [2.561, 4.655, 17.435], [9.836, 2.93, 11.076], [7.724, 7.771, 12.076], [0.596, 0.721, 8.605], [5.582, 1.895, 12.076], [4.744, 5.325, 14.795], [3.448, 6.298, 5.744], [4.139, 8.991, 5.454], [9.232, 1.596, 13.326], [3.868, 9.762, 10.923], [4.62, 4.346, 10.48], [2.056, 1.378, 8.923], [2.964, 8.924, 15.866], [9.23, 8.321, 9.942], [2.615, 9.353, 11.948], [6.45, 6.938, 10.014], [5.612, 0.245, 15.627], [9.903, 4.449, 10.472], [4.612, 0.711, 11.547], [1.498, 8.148, 5.324], [10.365, 4.466, 8.912], [10.431, 2.108, 12.357], [6.758, 9.815, 5.694], [2.825, 8.132, 7.535], [5.793, 3.471, 9.773], [8.307, 6.558, 8.205], [2.994, 7.885, 5.927], [3.829, 8.43, 9.831], [2.896, 0.336, 9.85], [4.597, 4.726, 12.072], [8.932, 0.849, 6.744], [0.794, 0.784, 11.981], [9.318, 9.075, 5.426], [3.603, 5.219, 7.005], [0.397, 2.699, 6.996], [4.455, 2.186, 7.392], [5.073, 0.924, 6.554], [3.08, 5.101, 12.512], [0.447, 5.29, 11.401], [5.297, 2.321, 8.79], [10.45, 8.149, 7.534], [1.056, 3.74, 8.105], [5.547, 6.06, 12.264], [9.045, 8.014, 8.363], [8.076, 9.159, 7.785], [2.036, 5.676, 25.616], [8.06, 1.462, 19.553], [9.032, 5.676, 25.613], [5.393, 8.564, 20.01], [6.24, 5.855, 17.032], [2.023, 8.572, 20.39], [2.112, 4.459, 21.707], [7.296, 0.626, 21.582], [9.025, 2.867, 25.672], [2.031, 0.426, 25.622], [0.283, 1.718, 25.25], [0.287, 0.464, 23.666], [9.05, 3.309, 20.215], [9.039, 9.555, 24.153], [9.037, 0.428, 25.624], [0.282, 3.191, 23.864], [3.784, 6.966, 25.248], [5.729, 1.915, 21.264], [5.676, 7.134, 21.536], [5.534, 8.116, 25.675], [7.19, 5.786, 21.583], [5.53, 0.426, 25.609], [4.971, 1.673, 16.842], [7.292, 0.459, 23.666], [2.035, 4.304, 24.145], [0.332, 9.998, 20.134], [7.239, 9.638, 20.196], [8.114, 1.201, 16.818], [3.865, 5.974, 21.521], [5.506, 9.918, 22.007], [9.029, 4.302, 24.146], [7.27, 5.712, 23.666], [0.113, 6.092, 21.518], [3.857, 0.74, 21.546], [6.006, 0.242, 18.181], [5.527, 4.306, 24.149], [2.036, 2.868, 25.673], [1.108, 4.729, 16.766], [2.034, 8.118, 25.674], [9.054, 3.48, 18.186], [2.082, 1.846, 21.888], [7.162, 4.223, 20.205], [7.288, 8.437, 23.863], [9.042, 4.589, 22.003], [5.529, 5.674, 25.627], [9.08, 9.826, 22.003], [3.772, 0.457, 23.661], [8.999, 1.866, 21.741], [5.535, 9.548, 24.145], [5.527, 2.866, 25.673], [4.714, 8.411, 17.975], [3.785, 8.433, 23.855], [2.181, 4.171, 18.986], [3.779, 1.717, 25.242], [0.318, 0.813, 21.618], [3.781, 3.18, 23.848], [5.482, 4.596, 22.089], [7.283, 6.966, 25.25], [0.287, 8.437, 23.853], [0.288, 5.714, 23.661], [7.277, 3.186, 23.854], [9.174, 8.742, 20.262], [0.287, 6.97, 25.244], [2.036, 9.554, 24.147], [3.788, 5.71, 23.664], [10.0, 5.072, 17.849], [8.789, 7.118, 21.521], [2.039, 8.418, 18.271], [7.28, 1.72, 25.244], [9.039, 8.116, 25.676], [4.505, 4.81, 19.864], [5.643, 2.751, 18.596], [3.232, 0.738, 16.943], [3.618, 2.396, 20.169], [2.626, 1.441, 14.566], [2.091, 3.175, 20.468], [6.573, 9.333, 15.225], [3.695, 7.376, 20.105], [5.932, 3.2, 15.861], [5.163, 4.705, 16.169], [3.267, 7.952, 17.261], [7.974, 9.923, 14.309], [0.667, 0.627, 16.326], [5.702, 8.313, 14.409], [6.525, 2.589, 10.916], [6.978, 7.321, 19.164], [10.246, 5.002, 19.847], [8.97, 9.563, 18.293], [0.97, 5.781, 14.065], [8.755, 6.497, 17.401], [3.75, 9.927, 20.072], [0.871, 3.186, 13.146], [0.264, 7.497, 20.016], [7.766, 0.332, 18.189], [4.913, 3.252, 12.771], [3.309, 6.101, 17.217], [5.476, 3.44, 20.087], [1.967, 6.987, 21.802], [1.294, 9.778, 14.131], [2.078, 0.191, 15.544], [2.058, 9.832, 22.039], [1.378, 4.868, 12.84]]}, "structure_after_r2SCAN": {"cell_angstrom": [10.5, 10.5, 31.0], "elements": "Si Si O O O Si O Si Si O O Si O O Si O O O O O O Si O O Si Si Si Si O O O Si O O O O Si O Si O O O O O Si O O O Si O O Si O Si O O Si O O O Si O Si O O O O O Si O Si O O O O Hf O Hf O Hf O O Hf O Hf Hf O O Hf O O O Hf O Hf O Hf O O O Hf O Hf O Hf Hf O Hf O O O O O O O O O O O O Hf O O O O Hf Hf O O Hf O O O Hf Hf Hf O Hf O O Hf O O O O O O V V O O V V O O O O O O O O O O O O Tc O O V O O Tc O V", "tags": "011011000100011110110110101111011001110111111100100100111010000011000100212111112222122221121212211111221112212111212121221212121222212221112211111111111111111111111111111111", "positions_angstrom": [[5.265, 9.789, 6.38], [7.475, 5.821, 9.392], [0.42, 2.552, 20.344], [4.364, 3.748, 6.785], [8.498, 5.244, 10.53], [7.137, 7.188, 17.647], [2.082, 4.79, 7.435], [4.171, 7.804, 8.393], [0.012, 1.104, 7.107], [5.232, 8.763, 11.618], [4.382, 6.175, 8.113], [0.307, 8.926, 6.115], [2.952, 1.602, 7.59], [10.389, 8.794, 12.22], [8.038, 0.559, 13.1], [6.612, 1.286, 13.152], [3.612, 3.738, 17.03], [5.263, 8.869, 7.757], [7.056, 8.591, 16.79], [8.334, 10.271, 11.713], [6.665, 4.502, 8.906], [6.167, 7.431, 11.567], [1.788, 2.925, 9.347], [0.81, 10.486, 6.219], [8.906, 8.75, 11.483], [8.231, 9.89, 6.352], [1.152, 9.792, 12.49], [2.49, 4.754, 17.623], [9.828, 2.94, 11.076], [7.712, 7.794, 12.096], [0.596, 0.721, 8.605], [5.575, 1.908, 12.08], [4.626, 5.429, 14.922], [3.448, 6.298, 5.744], [4.139, 8.991, 5.454], [9.213, 1.651, 13.339], [3.837, 9.786, 10.928], [4.62, 4.348, 10.485], [2.056, 1.378, 8.923], [2.896, 8.966, 16.001], [9.221, 8.329, 9.955], [2.6, 9.374, 11.968], [6.451, 6.92, 10.023], [5.623, 0.397, 15.711], [9.906, 4.456, 10.464], [4.618, 0.7, 11.577], [1.498, 8.148, 5.324], [10.365, 4.466, 8.912], [10.422, 2.155, 12.373], [6.758, 9.815, 5.694], [2.825, 8.132, 7.535], [5.79, 3.473, 9.766], [8.307, 6.558, 8.205], [2.994, 7.885, 5.927], [3.806, 8.451, 9.836], [2.906, 0.36, 9.876], [4.598, 4.729, 12.072], [8.932, 0.849, 6.744], [0.794, 0.822, 12.039], [9.318, 9.075, 5.426], [3.603, 5.219, 7.005], [0.397, 2.699, 6.996], [4.455, 2.186, 7.392], [5.073, 0.924, 6.554], [3.09, 5.111, 12.528], [0.449, 5.295, 11.404], [5.297, 2.321, 8.79], [10.45, 8.149, 7.534], [1.056, 3.74, 8.105], [5.559, 6.054, 12.292], [9.045, 8.014, 8.363], [8.076, 9.159, 7.785], [1.963, 5.806, 25.782], [8.024, 1.558, 19.718], [8.958, 5.806, 25.779], [5.331, 8.685, 20.112], [6.135, 6.014, 17.138], [1.947, 8.7, 20.546], [1.999, 4.582, 21.907], [7.23, 0.746, 21.738], [8.952, 2.996, 25.838], [1.957, 0.555, 25.788], [0.21, 1.847, 25.416], [0.214, 0.594, 23.833], [8.974, 3.423, 20.352], [8.965, 9.685, 24.319], [8.963, 0.557, 25.79], [0.209, 3.32, 24.03], [3.711, 7.096, 25.415], [5.684, 2.035, 21.419], [5.626, 7.246, 21.662], [5.46, 8.246, 25.842], [7.119, 5.887, 21.756], [5.456, 0.555, 25.775], [4.94, 1.769, 16.941], [7.218, 0.588, 23.832], [1.961, 4.433, 24.311], [0.249, 10.121, 20.298], [7.157, 9.776, 20.344], [8.072, 1.286, 16.927], [3.808, 6.118, 21.678], [5.437, 10.048, 22.189], [8.956, 4.431, 24.313], [7.196, 5.842, 23.832], [0.037, 6.2, 21.648], [3.801, 0.861, 21.704], [5.949, 0.398, 18.291], [5.454, 4.436, 24.315], [1.963, 2.998, 25.839], [1.031, 4.81, 16.973], [1.961, 8.248, 25.841], [8.917, 3.579, 18.338], [2.0, 1.958, 22.05], [7.086, 4.325, 20.39], [7.215, 8.566, 24.03], [8.988, 4.713, 22.166], [5.456, 5.804, 25.793], [9.001, 9.94, 22.166], [3.698, 0.586, 23.827], [8.92, 1.996, 21.919], [5.461, 9.677, 24.312], [5.453, 2.996, 25.839], [4.635, 8.537, 18.121], [3.712, 8.562, 24.022], [2.143, 4.287, 19.197], [3.706, 1.846, 25.408], [0.228, 0.934, 21.774], [3.708, 3.31, 24.014], [5.404, 4.722, 22.269], [7.21, 7.095, 25.417], [0.214, 8.566, 24.02], [0.215, 5.843, 23.828], [7.203, 3.316, 24.02], [9.087, 8.854, 20.402], [0.213, 7.1, 25.41], [1.962, 9.684, 24.313], [3.715, 5.839, 23.831], [9.861, 5.162, 17.95], [8.696, 7.224, 21.648], [1.968, 8.541, 18.44], [7.206, 1.849, 25.411], [8.966, 8.246, 25.842], [4.43, 4.958, 20.033], [5.553, 2.9, 18.749], [3.203, 0.838, 16.953], [3.577, 2.554, 20.408], [2.54, 1.548, 14.586], [2.008, 3.304, 20.678], [6.56, 9.471, 15.282], [3.63, 7.526, 20.287], [5.848, 3.347, 16.008], [5.057, 4.843, 16.305], [3.184, 8.062, 17.412], [7.978, 10.006, 14.37], [0.629, 0.693, 16.339], [5.672, 8.502, 14.423], [6.515, 2.595, 10.923], [6.891, 7.493, 19.252], [10.145, 5.133, 19.951], [8.905, 9.649, 18.451], [0.949, 5.837, 14.052], [8.662, 6.632, 17.541], [3.684, 10.076, 20.223], [0.844, 3.244, 13.167], [0.19, 7.624, 20.197], [7.725, 0.448, 18.324], [4.912, 3.263, 12.786], [3.233, 6.2, 17.402], [5.384, 3.559, 20.24], [1.894, 7.098, 21.955], [1.311, 9.806, 14.17], [2.042, 0.278, 15.554], [1.991, 9.95, 22.207], [1.378, 4.911, 12.844]]}, "run_times": ["melt and quench of 2 cells with the learned potential PET-MAD, 64 runs (174 atoms): 2,580 to 5,944 s each on 4 vCPUs (AMD EPYC, Intel Xeon).", "r²SCAN relaxation, 127 runs (174 atoms): 127 to 1,290 s each on 16 vCPUs (AMD EPYC, Intel Xeon).", "HSE06 single point, 4 runs (174 atoms): 1,443 to 2,003 s each on 16 vCPUs (Intel Xeon)."]}